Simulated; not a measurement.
{"formula": "B2SO6", "space_group": "Ibam", "property": "Bader charges", "method": {"name": "r²SCAN, with Bader's analysis of the density", "program": "our DFT code", "known_error": "In our tests on over 100 crystals, our DFT code's and VASP's mean charges of an element differed by 0.01 e in the median, and by about 0.3 e at most, in perchlorates, where our DFT code's match a calculation with all the electrons."}, "notes": ["Sites are numbered by element in the order of the structure's list, and are given only where an element's atoms differ by 0.05 e or more.", "A Bader charge is not an oxidation state: in a salt it's usually smaller, and in an alloy it also counts how the atoms share the space.", "Our own script averages the atoms' charges, and gives any maximum of the density on a bond between two like atoms of a non-metal or metalloid to those atoms.", "The remaining notes are on the crystal's structure and ground state.", "The gap in r²SCAN is typically 20 to 30% too narrow, by our tests."], "structure": {"cell": {"a": 4.415, "b": 9.622, "c": 8.169}, "sites": [["B", "8j", 0.1111, 0.1844, 0], ["S", "4a", 0, 0, 0.25], ["O", "8j", 0.1998, 0.7979, 0], ["O", "16k", 0.2054, 0.0861, 0.1488]], "relaxed_in": "r²SCAN", "starting_structure": "a calculated one from the Alexandria database"}, "values": {"mean_charges_e": {"B": 2.46, "S": 4.12, "O": -1.51}, "charges_of_unlike_sites_e": {"O1": -1.64, "O2": -1.44}, "mean_basin_volumes_Å3": {"B": 1.2, "S": 3.2, "O": 13.5}}, "ground_state": {"method": "r²SCAN", "program": "our DFT code", "energy_above_hull_meV_per_atom": 34, "magnetic_order": "none"}, "run_times": {"this_property": ["Our DFT code, r²SCAN single point with Bader charges (18 atoms, 288 k-points): 28 s on 4 vCPUs (AMD EPYC)."]}}